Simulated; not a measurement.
{"formula": "Ca4As2O", "space_group": "I4/mmm", "property": "band gap under pressure", "method": {"name": "r²SCAN, from cells of slightly less and more volume with the shape and atoms relaxed, at 0 K", "program": "dft", "known_error": "In our tests of r²SCAN on nine mostly stiff crystals without moments, the gap's dE/d ln V was on average 1.0 eV from the measured one and its dE/dP 7 meV per GPa, though a soft crystal's error per GPa can be many times that."}, "notes": ["The remaining notes are on the crystal's structure and ground state.", "The gap in r²SCAN is typically 20 to 30% too narrow, by our tests."], "values": {"gap_slope_with_pressure_meV_per_GPa": -21.8, "gap_slope_with_log_volume_eV": 1.36, "least_direct_gap_slope_with_log_volume_eV": 1.1, "hydrostatic_bulk_modulus_GPa": 62.4}, "structure": {"cell": {"a": 4.535, "c": 15.385}, "sites": [["Ca", "4c", 0, 0.5, 0], ["Ca", "4e", 0, 0, 0.1713], ["As", "4e", 0, 0, 0.363], ["O", "2a", 0, 0, 0]], "relaxed_in": "r²SCAN", "starting_structure": "a calculated one from the Materials Project"}, "ground_state": {"method": "r²SCAN", "program": "dft", "energy_above_hull_meV_per_atom": 0, "band_gap_eV": 1.58, "magnetic_order": "none"}, "notes_on_the_results": {"notes": ["With 2% less and more volume (steps of 0.02 in ln V), and the shape and atoms relaxed, the pressure changes by +1.30 and −1.20 GPa, which is a bulk modulus of 62.4 GPa. Each 1% of volume changes a by 0.32% and c by 0.36%.", "The r²SCAN gap changes by −28 meV when squeezed and by +26 meV when stretched, so dE/d ln V is 1.36 eV and dE/dP is −21.8 meV per GPa.", "The least direct gap changes by −23 meV when squeezed and by +21 meV when stretched, so its dE/d ln V is 1.10 eV and its dE/dP is −17.6 meV per GPa."]}, "run_times": {"this_property": ["r²SCAN relaxation in a fixed cell, 5 runs (7 atoms, 243 k-points): from 12 s (1 step) to 35 s (4 steps) on 4 vCPUs (Intel Xeon), summing to 1.9 min.", "r²SCAN single point with band energies, 3 runs (7 atoms, 75 k-points, bands at 40 k-points): 5 to 7 s each on 4 vCPUs, summing to 19 s.", "Together these used 9.1 vCPU-minutes."]}}